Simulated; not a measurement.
{"property": "how strain changes a hop's barrier", "host": "zinc-blende BN", "formula": "BN", "defect": "an interstitial S", "symbol": "S_i", "method": "Plane-wave PAW DFT, in a supercell of 256 sites with one k-point away from Γ, Gaussian smearing of 0.01 eV and no symmetry, at 0 K and without vibrations, dispersion or spin–orbit coupling. The starts are the lowest form and the highest saddle of the lowest path for long-range travel that a search with elastic bands had found in r²SCAN, without strain and with an older build. r²SCAN relaxed the atoms to 0.005 eV/Å without strain, and to 0.01 at each strain of the series. The saddle, to twice those forces, came from a minimum-mode search that tested its curvature and order once but not its ends, and was mostly followed by relaxations across that mode and our own Newton steps along it. HSE06 and PBEsol each moved the atoms again, without strain. Each method has its own lattice and elastic constants, and its cutoff's middle is 570 eV in r²SCAN, 510 eV in HSE06 and 510 eV in PBEsol. Each relaxed cell was searched for lower electronic states, with an open shell's net spin held. A strained one starts from the unstrained structure and magnetic order, so another form may come lower under strain. Dipoles come from the stress less the perfect supercell's, averaged over the defect's own symmetry. Charged formation energies have Kumagai and Oba's correction, with r²SCAN's static permittivity and its slope in the strain. Their dipoles take the band edge's own slope, in place of the program's estimated offset. A barrier is a plain difference of energies.", "known_error": "This kind missed its check against measurements. The main methods missed five measured migration volumes, all small, by 93% of their mean size on average. Only one was in a host with a gap, germanium, where r²SCAN has the right sign but over twice the size. No saddle's anisotropy was checked. A migration volume can depend on the supercell's size, mostly in oxides and Ge. In r²SCAN a larger supercell changed 13 of 77 migration volumes by over 10% and 0.5 Å³, with a median of 19% among those. Ten of them were among the 32 in oxides, and two among the five in Ge.", "definitions": "Strain and stress are positive in tension. The conventional cell's a lies along x and its b in the plane of x and y, and tensors are listed as xx, yy, zz, yz, xz and xy. The elastic dipole is minus the formation energy's slope in the strain, with the atoms' chemical potentials fixed. The relaxation volume is that energy's slope in the pressure, where 1 Å³ is 6.24 meV/GPa. It's the crystal's change of volume at a fixed number of sites. An atom's listed neighbours are only its nearest, and may leave out bonds that are over about a tenth longer. A charged defect's values depend on where its electrons go, and have the Fermi level tied to the valence band's top unless they name the conduction band. Where a strain splits either edge, dipoles and slopes take its mean. The barrier is the saddle's energy over the lowest form's, which needn't lie beside it, and leaves out the defect's formation. The migration dipole is the saddle's less the mean over the lowest form's orientations, and a positive migration volume means that pressure raises the barrier. Under biaxial strain the crystal is a film on the named plane with a free face, and under uniaxial stress a bar along the named direction with free sides, both by linear elasticity. Slopes are for the printed orientation under each equivalent plane or direction. The series takes at each sign the one that lowers the energy most, as if the defect could turn, and does so for the form and the saddle separately, so it gives the easiest copy of this hop, which needn't be enough for long-range travel. The barrier's slopes hold only while a strain splits the lowest form's orientations by less than kT.", "notes": ["In its lowest form the added S has taken a site of N, and the lattice nearby has made room for the N that it ousted.", "By the search, a change of spin on the way could lower the barrier.", "Another saddle on the path lay within 0.15 eV of this one, and could become the highest under strain.", "This charge needn't be the stable one at a given Fermi level."], "host_crystal": {"space_group": "F-43m", "a_b_c_Å": {"r²SCAN": [3.61, 3.61, 3.61], "HSE06": [3.596, 3.596, 3.596], "PBEsol": [3.606, 3.606, 3.606]}, "volume_per_atom_Å3": {"r²SCAN": 5.88, "HSE06": 5.81, "PBEsol": 5.86}, "bulk_modulus_GPa": {"r²SCAN": 390, "HSE06": 404, "PBEsol": 386}, "elastic_constants_in_r²SCAN_GPa": {"C11": 823, "C12": 174, "C44": 467}, "band_gap_eV": {"r²SCAN": 5.0, "HSE06": 5.8, "PBEsol": 4.29}, "gap_under_pressure_meV_per_GPa": {"r²SCAN": 3.3, "HSE06": 3.3, "PBEsol": 2.7}}, "lowest_form": {"charge": 2, "net_spin_μB": 2, "structure_in_r²SCAN": {"point_group_within_0.04_Å": "m", "in_words": "One S has 4 B at 1.81 to 1.83 Å, and lies on a site of N, which in the perfect crystal has 4 neighbours at a mean 1.56 Å. One N has 1 N at 1.25 Å and 2 B at 1.50 Å, and lies 0.61 Å from a site of N, which in the perfect crystal has 4 neighbours at a mean 1.56 Å. One N has 1 N at 1.25 Å and 2 B at 1.45 Å, and lies 0.64 Å from a site of N, which in the perfect crystal has 4 neighbours at a mean 1.56 Å. The host's other largest moves are B by 0.40 Å. The largest moments, in μB, are 0.63 on N and 0.62 on N.", "nearest_atoms_Å": ["N -0.54 -0.54 -0.61", "N -0.64 -0.64 0.62", "S 1.18 1.18 -0.01", "B -1.60 -1.60 1.12", "B 0.27 0.27 1.28", "B 0.42 -1.56 -1.13", "B -1.56 0.42 -1.13", "B 2.26 0.18 -1.06", "B 0.18 2.26 -1.06", "B 2.25 2.25 1.02"]}, "Bader_charges_and_volumes_in_r²SCAN": "S -1.41 e and 14.0 Å³; N -0.93 e and 7.3 Å³; N -0.99 e and 7.2 Å³; the perfect host's B +2.26 e and 1.5 Å³; the perfect host's N -2.26 e and 10.3 Å³", "elastic_dipole_eV": {"r²SCAN": [41.4, 41.4, 65.4, -2.3, -2.3, -1.5], "HSE06": [41.9, 41.9, 65.7, -2.3, -2.3, -1.4], "PBEsol": [40.0, 40.0, 62.9, -2.4, -2.4, -1.5]}, "relaxation_volume_Å3": {"r²SCAN": 20.3, "HSE06": 19.7, "PBEsol": 19.7}, "relaxation_volume_with_the_Fermi_level_at_the_conduction_band_Å3": {"r²SCAN": 21.4, "HSE06": 20.8, "PBEsol": 20.6}}, "saddle": {"charge": 2, "net_spin_μB": 2, "structure_in_r²SCAN": {"point_group_within_0.04_Å": "1", "in_words": "One S lies between the sites, with 1 N at 1.53 Å, 1 B at 1.65 Å, 1 N at 1.81 Å and 1 B at 1.89 Å. One N has 2 B at 1.46 to 1.48 Å and 1 S at 1.53 Å, and lies 0.65 Å from a site of N, which in the perfect crystal has 4 neighbours at a mean 1.56 Å. The host's other largest moves are B by 0.63 Å, B by 0.31 Å and B by 0.30 Å. The largest moments, in μB, are 0.54 on S, 0.50 on N and 0.19 on N.", "nearest_atoms_Å": ["N 0.01 0.71 0.30", "S -0.01 -0.71 -0.30", "B 1.02 1.16 1.23", "B -0.95 1.25 -0.70", "B 1.59 -0.90 -0.67", "N -0.10 -1.89 -1.66", "B -1.00 -1.08 1.27"]}, "Bader_charges_and_volumes_in_r²SCAN": "S +0.34 e and 9.5 Å³; N -1.81 e and 8.4 Å³", "elastic_dipole_eV": {"r²SCAN": [54.3, 56.3, 33.1, 1.6, 1.3, 1.1], "HSE06": [53.4, 56.5, 33.3, 1.1, 0.6, 0.5], "PBEsol": [52.5, 53.1, 32.4, 3.0, 1.2, 0.1]}, "relaxation_volume_Å3": {"r²SCAN": 19.6, "HSE06": 18.9, "PBEsol": 19.1}, "relaxation_volume_with_the_Fermi_level_at_the_conduction_band_Å3": {"r²SCAN": 20.7, "HSE06": 20.0, "PBEsol": 20.0}}, "hop": {"largest_moves_between_its_ends": "S by (0.1, 0.3, 1.1) Å", "barrier_eV": {"r²SCAN": 4.87, "HSE06": 4.94, "PBEsol": 4.45}, "migration_dipole_eV": {"r²SCAN": [4.9, 6.8, -16.3, 1.6, 1.3, 1.1], "HSE06": [3.6, 6.7, -16.5, 1.1, 0.6, 0.5], "PBEsol": [4.9, 5.5, -15.2, 3.0, 1.2, 0.1]}, "migration_volume_Å3": {"r²SCAN": -0.6, "HSE06": -0.8, "PBEsol": -0.7}, "slopes_of_the_barrier": {"meV_per_%_of_biaxial_strain": {"(0 0 1)": {"r²SCAN": -186, "HSE06": -176, "PBEsol": -174}, "(0 1 0)": {"r²SCAN": 143, "HSE06": 158, "PBEsol": 128}, "(1 0 0)": {"r²SCAN": 116, "HSE06": 114, "PBEsol": 120}}, "meV_per_%_of_strain_under_uniaxial_stress": {"[1 1 0]": {"r²SCAN": -105, "HSE06": -93, "PBEsol": -89}, "[1 -1 0]": {"r²SCAN": -82, "HSE06": -84, "PBEsol": -87}, "[1 0 -1]": {"r²SCAN": 85, "HSE06": 86, "PBEsol": 76}, "[0 1 1]": {"r²SCAN": 42, "HSE06": 47, "PBEsol": 31}, "[0 1 -1]": {"r²SCAN": 74, "HSE06": 68, "PBEsol": 91}, "[1 0 1]": {"r²SCAN": 60, "HSE06": 73, "PBEsol": 53}}}, "classical_rates_with_an_assumed_prefactor_of_1e13_per_s": {"at_400_°C": {"log10_of_hops_per_s": {"r²SCAN": -23.4, "HSE06": -24.0, "PBEsol": -20.3}, "factor_at_1_GPa_of_pressure": {"r²SCAN": 1.1, "HSE06": 1.1, "PBEsol": 1.1}, "range_of_the_methods_in_decades": 3.7}}}, "agreement_of_the_methods": "Each of the defect's volumes and slopes has 3 methods. Of the 14 that aren't close to zero, they agree on every sign, and their range is a median 9% of the largest size.", "series_in_r²SCAN": {"hydrostatic_pressure": {"volume_change_%": [-1.5, 0.0, 1.5], "pressure_GPa": [6.04, 0.0, -5.69], "lowest_form": {"mean_distance_from_S_to_its_4_nearest_B_Å": [1.806, 1.816, 1.825]}, "saddle": {"mean_distance_from_S_to_its_1_nearest_N_Å": [1.527, 1.532, 1.538]}, "barrier_eV": [4.842, 4.867, 4.888]}, "biaxial_strain_on_(0 0 1)_unless_another_is_named": {"strain_%": [-2.0, -1.0, 0.0, 1.0, 2.0], "stress_GPa": [-19.91, -9.59, 0.0, 8.9, 17.17], "volume_change_per_unit_strain": 1.58, "lowest_form": {"plane": ["(0 0 1)", "(0 0 1)", null, "(0 1 0)", "(0 1 0)"], "mean_distance_from_S_to_its_4_nearest_B_Å": [1.798, 1.807, 1.816, 1.826, 1.837]}, "saddle": {"plane": ["(0 1 0)", "(0 1 0)", null, "(0 0 1)", "(0 0 1)"], "mean_distance_from_S_to_its_1_nearest_N_Å": [1.536, 1.539, 1.532, 1.53, 1.529]}, "barrier_eV": [5.072, 4.962, 4.867, 4.793, 4.719]}, "uniaxial_stress_along_[1 1 0]_unless_another_is_named": {"strain_%": [-1.0, 0.0, 1.0], "stress_GPa": [-9.6, 0.0, 8.99], "volume_change_per_unit_strain": 0.79, "lowest_form": {"direction": ["[1 1 0]", null, "[1 0 -1]"], "mean_distance_from_S_to_its_4_nearest_B_Å": [1.812, 1.816, 1.822]}, "saddle": {"direction": ["[1 0 -1]", null, "[1 1 0]"], "mean_distance_from_S_to_its_1_nearest_N_Å": [1.53, 1.532, 1.535]}, "barrier_eV": [4.906, 4.867, 4.833]}}, "run_times": ["r²SCAN relaxation and search for lower states of the perfect supercell, in the DFT code (256 atoms): 100 s on 8 vCPUs (AMD EPYC).", "r²SCAN relaxation and search for lower states, in the DFT code (257 atoms): 850 s on 8 vCPUs (AMD EPYC 9755).", "r²SCAN relaxations and searches for lower states under strain of the perfect supercell, in the DFT code, 5 runs (256 atoms): 153 to 380 s each on 8 vCPUs (AMD EPYC).", "r²SCAN relaxations and searches for lower states under strain, in the DFT code (257 atoms): 2,053 s on 8 vCPUs (AMD EPYC 9755).", "r²SCAN saddle search and search for lower states, in the DFT code (257 atoms): 2,001 s on 8 vCPUs (AMD EPYC 9755).", "r²SCAN saddle searches and searches for lower states under strain, in the DFT code (257 atoms): 6,285 s on 8 vCPUs (AMD EPYC 9755).", "HSE06 relaxation and search for lower states of the perfect supercell, in the DFT code (256 atoms): 29 s on one H200.", "HSE06 relaxation and search for lower states, in the DFT code (257 atoms): 34 s on one H100.", "HSE06 saddle search and search for lower states, in the DFT code (257 atoms): 181 s on one H100.", "PBEsol relaxation and search for lower states of the perfect supercell, in the DFT code (256 atoms): 63 s on 8 vCPUs (AMD EPYC).", "PBEsol relaxation and search for lower states, in the DFT code (257 atoms): 240 s on 8 vCPUs (AMD EPYC 9755).", "PBEsol saddle search and search for lower states, in the DFT code (257 atoms): 1,249 s on 8 vCPUs (AMD EPYC 9755)."]}